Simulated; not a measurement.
{"material": "amorphous Hf₇₇Si₂₃ oxynitride with 29% N", "family": "amorphous high-κ oxides", "design": {"base": "Hf", "second": "Si", "second_percent": 23, "third": null, "third_percent": 0, "fourth": null, "fourth_percent": 0, "nitrogen": 29}, "nominal_atomic_percent": {"Hf": 28.03, "N": 18.44, "O": 45.15, "Si": 8.37}, "method": "One cell of this glass, which learned potentials quenched from the melt and DFT then relaxed. One cell's values scatter about the glass's. Springs kept the hot anions from pairing. So fast a quench leaves more disorder than a real glass has, and the composition may really crystallise or unmix. VASP then calculated the cells in r²SCAN+rVV10 at one k-point, without spin. A cell counts as relaxed if no force is over 0.15 eV/Å. A learned potential proposes how the ions follow a strain or a field, and directions in which it slides are pinned. That can leave one cell's modulus a fifth too high. The moduli are Voigt's averages, an upper bound. Neighbours are counted within 1.32 times the cation's usual distance to its three nearest anions, and their means are over the cations. The mean bond length averages each kind of bond's median. The formation energy is from the elements' crystals and molecules, whose runs had their own cutoff and k-meshes, with no correction. The electrons' responses are plain r²SCAN's. The spectrum is of independent electrons on a finer mesh, with the empty bands raised by HSE06's shift. Tauc's line is fitted where α is 30,000 to 200,000 per cm, and no gap is given where it ends well below the cells' lowest transitions. The index is at 633 nm, from ε∞ in a finite field, with that spectrum's dispersion.", "check_against_measurements": {"summary": "Against measurements on dense films and bulk glasses of oxides and oxynitrides, this method's mean error, and its root-mean-square error in a change, were: density 1% low and 5% (45 cases); Young's modulus 18% low and 21% (29 cases); index 1% high and 3% (34 cases); dielectric constant κ 3% low and 37% (76 cases); Tauc gap 13% low and 23% (31 cases, and 1 with no value). Over amorphous materials of all sorts, they were 1% high and 2% for 50 bond lengths, and 1% high and 13% for 53 coordination numbers. No formation energy or thermal conductivity was compared.", "properties": {"density": {"bar": "met", "least_change_taken_as_resolved": "12%"}, "Young's modulus": {"bar": "missed, with an error in a change of 21% (23% among films), against a bar of 11% and 64% for predicting no change", "least_change_taken_as_resolved": "26%"}, "refractive index": {"bar": "missed, with an error in a change of 4.1% among films, against a bar of 3.5% and 19% for predicting no change", "least_change_taken_as_resolved": "7%"}, "dielectric constant κ": {"bar": "missed, with an error in a change of 37% (45% among films), against a bar of 15% and 90% for predicting no change", "least_change_taken_as_resolved": "57%"}, "Tauc gap": {"bar": "missed, with an error in a change of 23%, against a bar of 9% and 39% for predicting no change", "least_change_taken_as_resolved": "26%"}, "mean bond length": {"bar": "missed, with an error in a change of 2.7% among films, against a bar of 2% and 22% for predicting no change", "least_change_taken_as_resolved": "4%"}, "mean coordination number": {"bar": "missed, with an error in a change of 13% (15% among films), against a bar of 10% and 69% for predicting no change", "least_change_taken_as_resolved": "17%"}}}, "atoms_in_the_cell": {"Hf": 27, "N": 18, "O": 45, "Si": 9}, "density_g_per_cm3": 7.945, "youngs_modulus_gpa": 134.654, "mean_coordination": 5.5, "mean_bond_length_angstrom": 2.038, "formation_energy_ev_per_atom": -2.909, "static_dielectric_constant": 16.156, "refractive_index": 2.125, "tauc_gap_ev": 4.363, "bulk_modulus_gpa": 116.603, "shear_modulus_gpa": 51.491, "electronic_dielectric_constant": 4.343, "hse06_gap_between_levels_at_gamma_ev": 3.955, "failures": [], "structure_from_the_learned_potential": {"cubic_cell_side_angstrom": 10.808, "positions_angstrom": {"Hf": [[0.261, 7.883, 6.032], [8.38, 0.688, 9.999], [10.508, 8.369, 9.815], [3.291, 8.987, 6.085], [6.831, 3.664, 10.453], [5.237, 0.825, 5.056], [3.019, 7.679, 9.056], [2.275, 4.806, 6.924], [9.951, 0.002, 7.02], [10.386, 10.722, 1.926], [10.219, 5.12, 9.436], [6.306, 9.922, 7.808], [7.016, 1.925, 2.415], [7.736, 2.382, 7.306], [4.97, 8.65, 3.135], [9.045, 5.514, 4.149], [5.653, 4.322, 4.902], [4.906, 10.485, 10.624], [9.858, 2.368, 4.253], [2.157, 3.828, 3.66], [2.223, 8.639, 1.172], [4.187, 2.89, 1.521], [2.398, 4.952, 10.559], [2.097, 0.17, 3.8], [7.686, 6.205, 7.719], [9.608, 3.581, 1.417], [7.96, 9.846, 4.155]], "N": [[0.521, 3.871, 10.654], [8.587, 4.731, 0.067], [8.853, 7.022, 9.483], [3.723, 3.347, 10.383], [0.398, 4.572, 7.719], [3.174, 6.817, 0.278], [6.061, 5.573, 6.522], [6.963, 8.274, 3.399], [8.463, 3.341, 3.129], [3.015, 4.731, 1.971], [8.553, 4.28, 7.848], [2.866, 2.803, 7.692], [7.069, 5.54, 3.861], [5.101, 6.689, 2.426], [8.097, 0.307, 7.961], [1.529, 10.318, 2.01], [9.324, 6.413, 6.35], [8.059, 2.162, 0.629]], "O": [[9.522, 6.074, 2.248], [6.204, 2.584, 6.039], [10.68, 1.728, 0.975], [9.428, 9.031, 2.677], [1.418, 3.139, 5.515], [2.795, 7.519, 2.799], [5.99, 3.754, 1.444], [2.922, 5.588, 8.659], [1.495, 6.319, 5.852], [4.781, 7.84, 5.093], [8.713, 0.718, 3.1], [9.662, 10.078, 0.007], [6.627, 8.027, 7.167], [3.155, 1.283, 5.404], [4.088, 7.383, 7.278], [5.297, 1.23, 1.125], [1.901, 8.424, 7.419], [9.542, 9.564, 5.509], [6.284, 0.154, 3.401], [0.259, 0.87, 3.808], [10.07, 1.691, 9.227], [6.599, 5.673, 9.63], [1.574, 9.331, 5.021], [5.375, 2.567, 3.671], [4.23, 0.917, 9.26], [0.973, 0.837, 6.819], [3.65, 4.554, 5.003], [6.746, 10.225, 9.967], [7.37, 6.943, 1.153], [2.742, 2.117, 2.865], [10.325, 9.014, 7.948], [9.132, 1.638, 5.976], [4.578, 8.981, 9.246], [10.526, 7.227, 4.079], [6.794, 10.482, 5.789], [0.243, 3.753, 3.058], [9.757, 4.073, 5.37], [1.714, 8.998, 10.046], [4.578, 10.371, 6.819], [0.741, 6.578, 9.704], [1.832, 1.512, 9.887], [0.283, 7.852, 1.228], [3.958, 10.102, 4.226], [6.808, 2.259, 9.065], [4.195, 9.397, 1.356]], "Si": [[7.829, 6.253, 10.604], [6.737, 6.719, 2.673], [3.589, 6.345, 1.898], [2.096, 1.946, 6.476], [10.166, 7.564, 2.525], [3.216, 2.179, 9.223], [9.853, 4.816, 6.805], [0.431, 2.178, 10.275], [5.415, 7.1, 6.415]]}}, "structure_relaxed_by_dft": {"cubic_cell_side_angstrom": 10.81, "positions_angstrom": {"Hf": [[0.258, 7.883, 6.029], [8.385, 0.692, 10.002], [10.534, 8.385, 9.817], [3.279, 8.981, 6.081], [6.82, 3.657, 10.464], [5.232, 0.827, 5.07], [3.041, 7.675, 9.061], [2.303, 4.828, 6.922], [9.938, 10.797, 7.018], [10.387, 10.723, 1.929], [10.229, 5.127, 9.436], [6.288, 9.924, 7.823], [7.015, 1.927, 2.422], [7.743, 2.387, 7.3], [4.976, 8.672, 3.142], [9.08, 5.491, 4.134], [5.658, 4.325, 4.883], [4.916, 10.489, 10.63], [9.859, 2.354, 4.262], [2.136, 3.869, 3.678], [2.234, 8.65, 1.184], [4.175, 2.889, 1.55], [2.4, 4.956, 10.554], [2.102, 0.19, 3.804], [7.686, 6.21, 7.724], [9.598, 3.589, 1.416], [7.962, 9.852, 4.154]], "N": [[0.524, 3.864, 10.65], [8.588, 4.731, 0.055], [8.874, 7.032, 9.487], [3.712, 3.336, 10.402], [0.415, 4.609, 7.712], [3.194, 6.826, 0.279], [6.058, 5.567, 6.517], [6.968, 8.28, 3.389], [8.454, 3.337, 3.141], [3.017, 4.739, 1.973], [8.564, 4.285, 7.844], [2.862, 2.815, 7.704], [7.103, 5.531, 3.855], [5.112, 6.686, 2.453], [8.097, 0.309, 7.961], [1.538, 10.344, 2.005], [9.331, 6.41, 6.331], [8.044, 2.179, 0.634]], "O": [[9.532, 6.074, 2.224], [6.202, 2.585, 6.037], [10.657, 1.718, 0.965], [9.426, 9.035, 2.685], [1.42, 3.138, 5.517], [2.81, 7.529, 2.805], [5.98, 3.755, 1.455], [2.944, 5.583, 8.67], [1.505, 6.313, 5.818], [4.794, 7.861, 5.097], [8.709, 0.71, 3.087], [9.685, 10.075, 10.801], [6.613, 8.025, 7.184], [3.164, 1.284, 5.425], [4.073, 7.367, 7.263], [5.285, 1.231, 1.127], [1.895, 8.392, 7.424], [9.53, 9.544, 5.508], [6.275, 0.15, 3.411], [0.247, 0.846, 3.808], [10.063, 1.703, 9.217], [6.61, 5.678, 9.624], [1.562, 9.335, 5.027], [5.361, 2.573, 3.664], [4.232, 0.907, 9.261], [0.958, 0.845, 6.819], [3.654, 4.555, 5.008], [6.758, 10.235, 9.974], [7.366, 6.946, 1.145], [2.716, 2.145, 2.9], [10.336, 9.005, 7.936], [9.113, 1.614, 5.969], [4.608, 8.988, 9.223], [10.528, 7.22, 4.072], [6.783, 10.48, 5.799], [0.21, 3.792, 3.083], [9.741, 4.043, 5.393], [1.74, 8.99, 10.049], [4.569, 10.367, 6.814], [0.76, 6.566, 9.739], [1.826, 1.494, 9.891], [0.286, 7.882, 1.229], [3.947, 10.106, 4.23], [6.824, 2.258, 9.063], [4.203, 9.406, 1.355]], "Si": [[7.846, 6.26, 10.6], [6.75, 6.718, 2.676], [3.607, 6.349, 1.899], [2.092, 1.948, 6.489], [10.165, 7.568, 2.52], [3.213, 2.173, 9.232], [9.859, 4.822, 6.803], [0.428, 2.175, 10.273], [5.411, 7.091, 6.412]]}}, "run_times": ["melt and quench on the learned potential PET-MAD-S 1.6 (with VASP's single points, to correct its pressure), 6 runs (96 to 99 atoms): 6,655 to 10,117 s each on 4 vCPUs (AMD EPYC).", "r²SCAN+rVV10 relaxation in VASP, 6 runs (96 to 99 atoms): 291 to 3,542 s each on 16 vCPUs (AMD EPYC, Intel Xeon).", "r²SCAN response to a field in VASP, 4 runs (96 to 99 atoms): 1,149 to 2,459 s each on 16 vCPUs (AMD EPYC, Intel Xeon).", "r²SCAN+rVV10 force constants in VASP, 4 runs (96 to 99 atoms): 609 to 772 s each on 16 vCPUs (AMD EPYC).", "r²SCAN+rVV10 elastic constants in VASP, 6 runs (96 to 99 atoms): 822 to 2,411 s each on 16 vCPUs (AMD EPYC).", "HSE06 levels in VASP, 4 runs (96 to 99 atoms): 136 to 252 s each on 16 vCPUs (AMD EPYC, Intel Xeon).", "r²SCAN optical spectrum in VASP, 4 runs (96 to 99 atoms): 475 to 1,204 s each on 16 vCPUs (AMD EPYC, Intel Xeon)."]}